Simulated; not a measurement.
{"formula": "MnSnVSe3", "space_group": "Cmcm", "property": "Bader charges", "method": {"name": "r²SCAN, with Bader's analysis of the density", "program": "our DFT code", "known_error": "In our tests on over 100 crystals, our DFT code's and VASP's mean charges of an element differed by 0.01 e in the median, and by about 0.3 e at most, in perchlorates, where our DFT code's match a calculation with all the electrons."}, "notes": ["A Bader charge is not an oxidation state: in a salt it's usually smaller, and in an alloy it also counts how the atoms share the space.", "Our own script averages the atoms' charges, and gives any maximum of the density on a bond between two like atoms of a non-metal or metalloid to those atoms.", "Electrons between the atoms, as in an electride, count as an atom's unless the density has a maximum there.", "The values leave out spin–orbit coupling.", "The remaining notes are on the crystal's structure and ground state.", "A non-collinear magnetic order, of which none was calculated, may be lower.", "Without a U, r²SCAN can turn an insulating sulfide or selenide with moments into a metal, as r²SCAN did GaV₄S₈ in our tests, though most such metals had no gap in HSE06 either.", "r²SCAN can give a metal moments that are too large, or that the real one lacks, and can choose the wrong order."], "caution": "The crystal's structure or ground state is in some doubt; see the notes after the results.", "values": {"mean_charges_e": {"Mn": 0.95, "Sn": 0.5, "V": 1.34, "Se": -0.93}, "mean_basin_volumes_Å3": {"Mn": 13.3, "Sn": 28.2, "V": 11.0, "Se": 28.7}}, "structure": {"cell": {"a": 3.683, "b": 15.461, "c": 9.744}, "sites": [["Mn", "4c", 0, 0.3561, 0.25], ["Sn", "4c", 0, 0.7156, 0.25], ["V", "4a", 0, 0, 0], ["Se", "4c", 0, -0.0338, 0.25], ["Se", "8f", 0, 0.3803, -0.025]], "relaxed_in": "r²SCAN", "starting_structure": "a calculated one from the Alexandria database"}, "ground_state": {"method": "r²SCAN", "program": "our DFT code", "energy_above_hull_meV_per_atom": 156, "magnetic_order": "antiferromagnetic"}, "notes_on_the_results": {"notes": ["The remaining notes are on the crystal's structure and ground state.", "The crystal's relaxation moved far from the starting structure.", "In its magnetic order, a distortion strains the crystal by up to 0.9% and shifts atoms by up to 0.04 Å, which is averaged out in the structure that is given."]}, "run_times": {"this_property": ["Our DFT code, r²SCAN single point with Bader charges (24 atoms, 160 k-points, spin-polarised): 2.1 min on 16 vCPUs (Intel Xeon)."]}}